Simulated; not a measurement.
{"formula": "Y2RuIr3P4", "space_group": "P-4m2", "property": "plasma frequency and Fermi velocity", "method": {"name": "r²SCAN", "program": "The DFT code and BoltzTraP2 26.3.1", "known_error": "In our tests on 28 metals, its plasma frequencies missed the measured ones by 13% in the median and were mostly too high, most of all in the magnets Fe and FeSn, at 1.7 and 2.6 times the measured."}, "notes": ["BoltzTraP2 interpolated the bands from 126 irreducible k-points. The sums over the Fermi surface are at 300 K, without spin–orbit coupling. The plasma frequency is Drude's, unscreened. All electrons are taken to have one mean free path λ, which isn't calculated. Correlations that make electrons heavier are left out."], "values": {"plasma_frequency_eV": 3.81, "rms_fermi_velocity_1e5_m_per_s": 5.05, "resistivity_times_mean_free_path_1e-16_ohm_m2": 18.3, "lowest_plasma_frequency_eV": 2.42, "highest_plasma_frequency_eV": 4.34, "resistivity_times_mean_free_path_along_best_axis_1e-16_ohm_m2": 14.2, "resistivity_times_mean_free_path_along_worst_axis_1e-16_ohm_m2": 42.7}, "structure": {"cell": {"a": 4.134, "c": 9.368}, "sites": [["Y", "2g", 0, 0.5, 0.261], ["Ru", "1a", 0, 0, 0], ["Ir", "1b", 0.5, 0.5, 0], ["Ir", "2g", 0, 0.5, 0.6148], ["P", "1c", 0.5, 0.5, 0.5], ["P", "1d", 0, 0, 0.5], ["P", "2g", 0, 0.5, 0.8667]], "relaxed_in": "r²SCAN", "starting_structure": "a calculated one from the Alexandria database"}, "ground_state": {"method": "r²SCAN", "program": "dft", "energy_above_hull_meV_per_atom": 21, "magnetic_order": "none"}, "notes_on_the_results": {"notes": ["The plasma frequency is 4.34 eV in the ab plane and 2.42 along c, with a root mean square of 3.81. On their own k-mesh, these sums have 0.35 states per eV and atom at the Fermi level.", "The resistivity times λ is 14.2 × 10⁻¹⁶ Ω m² in the ab plane and 42.7 along c, with a harmonic mean of 18.3."]}, "run_times": {"this_property": ["r²SCAN single point with band energies (10 atoms, 294 k-points, bands at 60 k-points): 21 s on 4 vCPUs (AMD EPYC).", "r²SCAN single point with band energies, 2 runs (10 atoms, 294 k-points): 10 s (bands at 126 k-points) and 22 s (bands at 320 k-points) on 16 vCPUs (AMD EPYC).", "BoltzTraP2, band interpolation and Boltzmann transport, 2 runs (10 atoms, 4 bands): 4 s (60 irreducible k-points) and 4 s (126 irreducible k-points) on 4 vCPUs (AMD EPYC).", "Together these used 10 vCPU-minutes."]}}